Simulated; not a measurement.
{"formula": "Zr2CoZn", "space_group": "P4/mmm", "property": "magnetic ground state among collinear orders", "method": {"name": "r²SCAN", "program": "dft", "known_error": "On metals of V to Ni other than oxides and halides in our tests, it told rightly whether a magnet has a net moment or is an antiferromagnet in 82 of 96, made strong magnets' net moments 14% too large on average, and gave moments to 13 of 22 that have no magnetic order. Its competing phases and elements may have used any of our builds. Put on one zero, their energies agreed within 0.13 meV per atom in nine of ten, but about one magnetic run in fifty ended in another state."}, "notes": ["The moments are spins alone, and a site's is that within a sphere whose radius is about 0.4 of its atom's shortest bond.", "r²SCAN puts the magnetic metals Cr, Fe and Co too low in energy beside many of their compounds, so one that has been made can seem unstable, most of all where that element is among its competing phases.", "Plain r²SCAN's moments in the antiferromagnetic metals that we tested were about right where the measured ones are large, but 1 to 2 μB too high where those are about 2 μB or less. Plain r²SCAN also gives moments, small or large, to many metals that have no magnetic order."], "caution": "Some of these results are doubtful; see the notes after them.", "structure": {"cell": {"a": 3.247, "c": 6.634}, "sites": [["Zr", "2g", 0, 0, 0.2401], ["Co", "1c", 0.5, 0.5, 0], ["Zn", "1d", 0.5, 0.5, 0.5]], "relaxed_in": "r²SCAN", "starting_structure": "a calculated one from the Alexandria database"}, "values": {"magnetic_order": "antiferromagnetic", "kind_of_order_is_decided_in_this_method": true, "net_moment_μB_per_formula_unit": 0.0, "site_moments_μB": {"Zr": [0.09, -0.09], "Co": [1.62, -1.62]}, "list_of_orders": [{"order": "the ground state's order (spins opposed in none of the Co–Co pairs at 3.26 Å, none at 4.61 Å, none at 6.53 Å and all at 6.57 Å)", "energy_meV_per_magnetic_atom": -13.7}, {"order": "parallel spins", "energy_meV_per_magnetic_atom": 0}, {"order": "spins opposed in half of the Co–Co pairs at 3.26 Å, all at 4.61 Å, none at 6.53 Å and all at 6.57 Å", "energy_meV_per_magnetic_atom": 2.2}, {"order": "spins opposed in all of the Co–Co pairs at 3.26 Å, none at 4.61 Å, none at 6.53 Å and all at 6.57 Å", "energy_meV_per_magnetic_atom": 12.6}]}, "ground_state": {"method": "r²SCAN", "program": "dft", "energy_above_hull_meV_per_atom": 18}, "notes_on_the_results": {"notes": ["By their coarse meshes of k-points, the list's energies can be several meV off.", "Spins are parallel out to 6.49 Å, and opposed in all of the Co–Co pairs at 6.63 Å and in none at 7.26 Å. The spins form alternating (001) layers, 6.6 Å apart.", "This is the lowest state found from eight collinear starts. The list's distances and energies, per Co, are from rougher runs with fewer k-points, on the structure relaxed from parallel spins. With the two compared states relaxed and with the full k-points, this state lies 19.5 meV per Co below parallel spins. The list leaves out further states, from +14.3 up."]}}